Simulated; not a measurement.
{"formula": "Hf3Ni2Ge3", "space_group": "Cmcm", "property": "optical response and colour of a metal", "method": {"name": "r²SCAN", "program": "dft", "known_error": "In our tests on 21 metals, its reflectance near 633 nm missed the measured one by 4 percentage points in the median, but by 19 to 28 in copper, TiN and AuAl₂, and in an earlier test by 38 in VN."}, "notes": ["The spectrum is that of independent particles, without local fields or spin–orbit coupling. The free electrons' damping isn't calculated, but taken as 0.1 eV. The transitions between bands are smeared by 0.1 eV, and their lifetimes, which would smooth peaks and dips, are left out.", "A reflectance is a flat surface's at normal incidence, and the colour is that of its mirror reflection in daylight. They and ε are means over polarisations. The film is free-standing and has that mean ε, and the sunlight is AM1.5G. The sphere is far smaller than the wavelength, and a value for a range is a mean over photon energy.", "The lowest plasmon is taken as the first energy at which ε₁ rises through zero with an ε₂ under 2, or under 5 if that zero is sharp. The strongest peak of energy loss can lie far higher. Over 8 eV ε₁ often grazes zero, so the plasmon can be many eV wide, and another zero could have counted. Its energy hasn't been tested against measurement."], "values": {"unscreened_plasma_energy_of_free_electrons_eV": 3.26, "least_unscreened_plasma_energy_over_polarisations_eV": 2.92, "polarisation_of_plasmon_and_onset": "along b", "lowest_plasmon_eV": 18.82, "interband_onset_eV": null, "reflectance_percent": {"450 nm": 43, "550 nm": 47, "633 nm": 49, "650 nm": 49}, "permittivity_at_633_nm": {"ε1": 4.2, "ε2": 18}, "interband_ε2": {"0.5 eV": 47, "0.75 eV": 33, "1 eV": 27, "1.25 eV": 22, "1.5 eV": 21, "2 eV": 18, "3 eV": 13, "5 eV": 11}, "colour_CIELAB": {"L*": 74, "a*": 0, "b*": 4, "C*": 4}, "sunlight_absorbed_by_an_opaque_piece_percent": 49, "daylight_through_a_10_nm_film_percent": 27, "width_of_hyperbolic_range_eV": 0.0, "absorption_of_a_small_sphere_in_water_um2_per_um3": {"400 to 700 nm": 14, "700 to 1350 nm": 5.7}, "mean_interband_ε2_from_800_to_2500_nm": 29}, "structure": {"cell": {"a": 3.899, "b": 9.896, "c": 13.168}, "sites": [["Hf", "4c", 0, 0.1366, 0.25], ["Hf", "8f", 0, 0.427, 0.1171], ["Ni", "8f", 0, 0.2811, 0.5953], ["Ge", "4c", 0, 0.8468, 0.25], ["Ge", "8f", 0, 0.1174, 0.041]], "relaxed_in": "r²SCAN", "starting_structure": "a calculated one from the Open Quantum Materials Database"}, "ground_state": {"method": "r²SCAN", "program": "dft", "energy_above_hull_meV_per_atom": 36, "magnetic_order": "none"}, "notes_on_the_results": {"notes": ["The free electrons' plasma energy is 3.26 eV (2.9 along a, 3.5 along b and 3.4 along c). The plasmon is given for light polarised along b, where the crystal conducts best. That polarisation's ε₁ first rises through zero at 0.89 eV, but with an ε₂ of 23 that is too damped to count as a plasmon. The lowest zero that is sharp, or has little loss, is the plasmon at 18.82 eV.", "For light polarised along b, the ε₂ of the transitions between bands is already over 1 at 0.3 eV, the lowest energy that is looked at, so no onset is given. A clear window, in which it stays under 1 just above the plasmon, is looked for only where the plasmon lies under 5 eV.", "The absorption of a small sphere of it in water has no strong, clear peak between 0.5 and 5 eV, but rises to 38 μm² per μm³ by 5 eV. The sphere's plasmon needs ε₁ near −3.5 and a small ε₂.", "From 5.50 eV to 6.02 eV, ε₁ is negative for one polarisation and positive for another, and that is the widest of several such stretches. But to count as hyperbolic it has to be larger in size than ε₂ in both, and no such range is 0.05 eV wide. Within that stretch it comes nearest at 5.64 eV, where ε is 1.6 + 12i along a, −0.25 + 10i along b and 0.68 + 10i along c."]}, "run_times": {"this_property": ["r²SCAN single point with independent-particle optics (16 atoms, 288 k-points, 144-point k-mesh for the optics, 285 bands, k·p interpolation between the k-points): 74 s on 16 vCPUs (AMD EPYC)."]}}